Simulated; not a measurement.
{"material": "amorphous As₂₇Ge₂₅Te₄₈", "family": "selector and phase-change alloys", "design": {"base": "Te", "second": "Ge", "second_percent": 25, "third": "As", "third_percent": 27, "fourth": null, "fourth_percent": 0}, "nominal_atomic_percent": {"As": 27.0, "Ge": 25.0, "Te": 48.0}, "method": "One cell of this glass, which learned potentials quenched from the melt and DFT then relaxed. One cell's values scatter about the glass's. The melts were cooled under a load, which was chosen to bring six trial glasses near their measured densities. So fast a quench leaves more disorder than a real glass has, and the composition may really crystallise or unmix. VASP then calculated the cells in r²SCAN+rVV10 at one k-point, without spin. A cell counts as relaxed if no force is over 0.15 eV/Å. A learned potential proposes how the ions follow a strain or a field, and directions in which it slides are pinned. That can leave one cell's modulus a fifth too high. The moduli are Voigt's averages, an upper bound. Neighbours are counted within 0.4 Å of the sum of their covalent radii but not across four-membered rings, and their means are over the atoms. The mean bond length averages each kind of bond's median. The formation energy is from the elements' crystals and molecules, whose runs had their own cutoff and k-meshes, with no correction. The electrons' responses are plain r²SCAN's. The spectrum is of independent electrons on a finer mesh, with the empty bands raised by HSE06's shift. Tauc's line is fitted where α is 100,000 to 400,000 per cm. The index is at 1550 nm, from that spectrum alone. The index leaves out the defects' absorption, below the Tauc gap or under 0.25 eV in r²SCAN. A nearly gapless cell's index can be a fifth from the others'.", "check_against_measurements": {"summary": "Against measurements on chalcogenide films and glasses, this method's mean error, and its root-mean-square error in a change, were: density 3% low and 4% (32 cases, and 1 with no value); Young's modulus 14% low and 20% (32 cases); index 7% high and 11% (18 cases); dielectric constant κ 4% high and 24% (8 cases, and 2 with no value); Tauc gap 22% low and 29% (27 cases). Over amorphous materials of all sorts, they were 1% high and 2% for 50 bond lengths, and 1% high and 13% for 53 coordination numbers. Between like materials the Tauc gap did no better than predicting no change. There were too few cases to judge dielectric constant κ. No formation energy or thermal conductivity was compared.", "properties": {"density": {"bar": "met", "least_change_taken_as_resolved": "10%"}, "Young's modulus": {"bar": "missed, with an error in a change of 20%, against a bar of 13% and 44% for predicting no change", "least_change_taken_as_resolved": "22%"}, "refractive index": {"bar": "missed, with an error in a change of 11%, against a bar of 3.5% and 22% for predicting no change", "least_change_taken_as_resolved": "13%"}, "mean bond length": {"bar": "missed, with an error in a change of 2.7% among films, against a bar of 2% and 22% for predicting no change", "least_change_taken_as_resolved": "4%"}, "mean coordination number": {"bar": "missed, with an error in a change of 13% (15% among films), against a bar of 10% and 69% for predicting no change", "least_change_taken_as_resolved": "17%"}}, "failed": {"Tauc gap, between like materials": "an error in a change of 29%, against a bar of 9% and 24% for predicting no change"}}, "atoms_in_the_cell": {"As": 26, "Ge": 24, "Te": 46}, "density_g_per_cm3": 5.198, "youngs_modulus_gpa": 21.925, "mean_coordination": 2.792, "mean_bond_length_angstrom": 2.605, "formation_energy_ev_per_atom": 0.073, "refractive_index": 4.187, "tauc_gap_ev": 0.544, "bulk_modulus_gpa": 16.724, "shear_modulus_gpa": 8.554, "hse06_gap_between_levels_at_gamma_ev": 0.814, "failures": ["It gave no response to a field. Its Born charges missed their sum rule by over 0.1 e an atom, as a stalled run's can, and it is left out."], "structure_from_the_learned_potential": {"cubic_cell_side_angstrom": 14.436, "positions_angstrom": {"As": [[9.786, 10.374, 2.493], [7.543, 8.544, 7.627], [1.145, 0.251, 7.821], [9.275, 9.869, 6.462], [10.881, 8.473, 3.628], [2.346, 10.005, 10.938], [14.363, 8.657, 3.631], [13.144, 8.165, 6.537], [7.673, 5.249, 2.378], [12.687, 10.276, 12.234], [12.561, 9.88, 4.852], [4.85, 6.2, 11.375], [6.701, 11.529, 10.395], [3.343, 0.86, 4.932], [12.114, 5.298, 1.617], [11.954, 1.055, 8.645], [4.129, 7.868, 14.284], [10.835, 2.248, 11.527], [6.644, 1.599, 2.73], [14.214, 1.977, 4.387], [5.609, 1.85, 4.99], [13.671, 6.532, 4.772], [2.878, 1.861, 7.158], [0.152, 14.275, 5.592], [8.219, 11.768, 7.639], [2.886, 6.236, 12.899]], "Ge": [[3.019, 9.673, 7.123], [10.744, 3.167, 8.234], [14.132, 2.117, 8.381], [10.155, 3.076, 13.754], [3.353, 2.203, 13.365], [0.798, 8.75, 7.728], [6.74, 4.193, 5.814], [1.426, 7.767, 11.508], [12.189, 10.077, 9.794], [6.624, 4.276, 0.3], [6.19, 14.426, 6.439], [3.51, 9.959, 13.066], [10.301, 10.63, 13.09], [8.912, 10.667, 11.005], [1.328, 13.461, 13.009], [5.122, 13.561, 12.373], [13.217, 1.809, 11.968], [7.583, 5.22, 9.022], [5.051, 12.917, 3.068], [3.495, 9.493, 3.394], [14.042, 3.504, 6.319], [2.887, 12.101, 6.556], [12.26, 13.654, 0.537], [13.709, 2.394, 14.311]], "Te": [[7.818, 9.733, 4.206], [1.377, 0.919, 0.502], [1.309, 5.467, 5.907], [13.486, 13.645, 11.722], [5.917, 11.103, 13.003], [8.717, 3.055, 3.453], [0.945, 6.617, 9.234], [7.769, 2.059, 13.906], [14.419, 4.853, 0.39], [0.586, 3.098, 10.626], [7.623, 13.637, 2.78], [7.214, 14.092, 10.898], [4.08, 4.015, 0.781], [4.257, 9.131, 9.365], [5.446, 10.481, 1.994], [5.038, 5.192, 7.842], [12.603, 8.034, 1.615], [1.847, 11.367, 4.21], [7.007, 6.085, 12.894], [13.225, 11.333, 1.613], [2.15, 2.694, 3.505], [13.45, 7.795, 12.646], [2.255, 7.942, 1.682], [11.667, 12.982, 3.195], [8.609, 6.348, 6.695], [8.189, 2.707, 8.275], [11.095, 4.597, 10.397], [2.945, 13.704, 10.971], [5.434, 5.469, 3.687], [9.128, 8.94, 0.268], [4.844, 0.32, 0.157], [14.264, 11.034, 8.574], [9.885, 13.05, 13.845], [4.341, 8.123, 5.491], [12.029, 14.398, 6.205], [10.426, 12.047, 9.373], [1.73, 11.301, 0.031], [4.618, 3.811, 10.284], [11.605, 4.455, 6.13], [11.367, 7.887, 8.579], [10.336, 5.655, 14.101], [8.606, 8.227, 10.131], [4.863, 0.711, 8.553], [11.54, 2.076, 1.32], [8.743, 14.129, 6.673], [5.489, 11.995, 5.736]]}}, "structure_relaxed_by_dft": {"cubic_cell_side_angstrom": 14.509, "positions_angstrom": {"As": [[9.879, 10.307, 2.837], [7.501, 8.461, 7.908], [1.038, 0.167, 7.492], [9.013, 10.108, 6.876], [11.193, 8.581, 4.051], [2.203, 10.041, 11.315], [14.411, 9.796, 3.665], [13.598, 8.086, 6.509], [7.893, 5.299, 2.35], [12.854, 10.294, 12.207], [12.708, 10.096, 5.397], [4.486, 6.055, 11.507], [7.093, 11.548, 10.127], [3.347, 0.857, 4.569], [11.939, 5.507, 1.677], [11.984, 1.156, 8.616], [3.897, 7.801, 0.134], [10.957, 2.279, 11.533], [6.614, 1.622, 2.586], [14.169, 2.273, 4.3], [5.551, 1.986, 4.819], [14.379, 6.764, 4.627], [2.843, 1.752, 6.86], [14.43, 0.028, 5.294], [7.309, 11.727, 7.626], [2.634, 6.207, 13.206]], "Ge": [[3.23, 9.646, 7.383], [10.869, 3.332, 8.238], [14.218, 2.08, 8.29], [10.278, 3.093, 13.781], [3.759, 2.327, 13.369], [1.038, 8.669, 7.89], [6.729, 4.372, 5.926], [1.305, 7.77, 11.767], [12.466, 10.085, 9.745], [6.783, 4.443, 0.237], [6.19, 0.064, 6.213], [3.434, 9.965, 13.43], [10.43, 10.567, 12.903], [9.323, 10.821, 10.724], [1.476, 13.582, 13.068], [5.141, 13.334, 12.181], [13.356, 1.921, 12.023], [7.754, 5.187, 9.219], [4.76, 12.905, 2.649], [3.598, 9.302, 3.629], [14.147, 3.653, 6.359], [2.823, 12.082, 6.838], [12.259, 13.588, 0.016], [13.915, 2.461, 14.378]], "Te": [[7.852, 10.024, 4.461], [1.638, 1.094, 0.377], [1.518, 5.449, 6.125], [13.57, 13.763, 11.923], [5.841, 10.989, 13.105], [8.738, 3.002, 3.38], [1.069, 6.581, 9.457], [7.838, 2.223, 13.741], [14.277, 4.966, 0.558], [0.691, 2.975, 10.552], [7.412, 13.642, 2.75], [7.203, 14.069, 10.717], [4.304, 3.927, 0.928], [4.244, 9.362, 9.782], [5.398, 10.297, 2.035], [5.18, 5.159, 8.185], [12.543, 8.096, 1.758], [1.996, 11.38, 4.323], [6.697, 6.361, 12.929], [13.313, 11.778, 2.099], [2.072, 2.852, 3.392], [13.335, 7.802, 12.783], [2.109, 7.739, 2.112], [11.063, 12.592, 3.509], [8.602, 6.383, 6.789], [8.333, 2.732, 8.299], [11.261, 4.664, 10.497], [2.882, 13.614, 10.865], [5.664, 5.717, 3.646], [9.2, 8.753, 14.193], [4.901, 0.094, 14.393], [0.136, 10.994, 8.68], [9.823, 12.956, 13.829], [4.629, 8.12, 5.77], [11.967, 0.043, 6.204], [10.971, 12.128, 9.21], [1.639, 11.48, 0.154], [4.465, 3.547, 10.624], [11.757, 4.708, 6.194], [11.606, 7.901, 8.496], [10.282, 5.751, 14.084], [8.921, 8.248, 10.203], [4.774, 0.653, 8.361], [11.729, 1.624, 1.1], [8.609, 13.823, 6.872], [5.109, 12.289, 5.375]]}}, "run_times": ["melt and quench on a learned NEP in LAMMPS, and an anneal on PET-MAD-S 1.6, 6 runs (96 to 104 atoms): 912 to 1,822 s each on 4 vCPUs (AMD EPYC).", "r²SCAN+rVV10 relaxation in VASP, 6 runs (96 to 104 atoms): 456 to 2,059 s each on 16 vCPUs (AMD EPYC, Intel Xeon).", "r²SCAN response to a field in VASP, 4 runs (96 to 104 atoms): 2,459 to 7,139 s each on 16 vCPUs (AMD EPYC).", "r²SCAN+rVV10 force constants in VASP, 3 runs (96 to 104 atoms): 534 to 995 s each on 16 vCPUs (AMD EPYC).", "r²SCAN+rVV10 elastic constants in VASP, 6 runs (96 to 104 atoms): 917 to 1,441 s each on 16 vCPUs (AMD EPYC, Intel Xeon).", "HSE06 levels in VASP, 4 runs (96 to 104 atoms): 227 to 378 s each on 16 vCPUs (AMD EPYC).", "r²SCAN optical spectrum in VASP, 4 runs (96 to 104 atoms): 601 to 860 s each on 16 vCPUs (AMD EPYC, Intel Xeon)."]}